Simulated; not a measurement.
{"step": "CH3C(N)NC(CH2)CH2* → CH2C(CH2)NC(CH2)N* + H*", "face": "δ-Ni₂Si(100)", "about": "Part of a network of reactions for the thermal atomic layer deposition of Ni2Si on itself. The slab was cut from the crystal at rev-vdW-DF2's lattice (a = 5.016, b = 3.715, c = 7.040 Å), and is 6.9 Å thick, with its lowest 44% of atoms held and Ni outermost. In rev-vdW-DF2 it had the lowest surface energy, by only 1 to 3%, of 57 endings of 9 low-index faces that aren't polar, each in its smallest cell, at chemical potentials midway between those of the film's equilibria with its two neighbouring solids. In rev-vdW-DF2's tests of this slab with Cl, CO and an adatom, a finer k-mesh than the energies' moved an energy of adsorption by up to 0.007 eV (0.5%), a wider cell (where the site was the same) by 0.009 eV (0.7%), and more held layers by 0.07 eV (5.0%), where the percentages are of those energies' mean size. The film is taken to be this form of the crystal, though it may grow in another, or be amorphous.", "method": "Plane-wave PAW DFT in our DFT code. rev-vdW-DF2 made the structures and vibrations, from starts that learned potentials proposed, and r²SCAN+rVV10, optB88-vdW and RPBE are single points on those structures. optB88-vdW is close kin to rev-vdW-DF2, so their agreement shows little, and RPBE has no dispersion, so it binds large fragments too weakly. A star marks what is adsorbed. Each fragment is alone in its cell on a clean face, where a film that grows is crowded and rough. Energies are electronic, with no zero-point energy unless they say so. The slab is Ni48Si24, with its lowest 32 atoms held, in a cell of 1.05 nm² by 22.5 Å, with a dipole correction. Its k-mesh is 2×2 shifted for structures and 3×3 for energies, which are extrapolated from a Gaussian smearing of 0.2 eV. Each energy had a search for lower electronic states. rev-vdW-DF2's also tested for a magnet, and the other methods have spin only where it found one. Wavenumbers are with the slab held still, so by the reduced mass the stretch of a bond to one of its atoms is too low, by up to about half where that atom is much the lighter. Reactants and products are each at their lowest found, and apart, from runs that aren't among those timed here. Atoms count as bonded within 1.22 times the sum of their covalent radii plus 0.1 Å, and hollows of different stacking aren't told apart.", "search": "The learned potential PET-MAD began 18 scans and 40 guesses with the bonds half made, and refined the lowest, which it also tried at 24 other places. Another learned potential climbed from 32 copies of the lowest tops. DFT tried 3 of the lowest paths, and a lower one may exist. Moves between sites and conformers are taken to be faster than the step. One calculator jumped between all these structures, which is the likely cause of any warning on its trajectory's energy.", "known_errors": ["Against 15 barriers of small molecules on Ru, Rh, Ir and NiAl, derived from measurements (three are those of functionals that match molecular beams, one of them RPBE), the mean absolute error was 0.41 eV (46% of the mean size) in rev-vdW-DF2, 0.50 (55%) in r²SCAN+rVV10, 0.35 (39%) in optB88-vdW and 0.16 (18%) in RPBE. On average rev-vdW-DF2 put the 7 from the gas 0.56 eV (77%) too low, the 5 splittings on the surface 0.29 eV (31%) too low and the 3 recombinations 0.28 eV (22%) too high. In rev-vdW-DF2, 29 differences between them of over 0.2 eV (0.87 on average) were 58% off, and 86% had the right sign. So rev-vdW-DF2 missed our pass mark (0.2 eV and 25%, with differences under 50% off and 85% right in sign). RPBE met it. Trends between faces are barely tested. No measured case had a halogen, a precursor or a large ligand, or was on Mo or a silicide.", "A random 162 steps were searched again on PET-MAD alone, about three times as hard and from another seed. In rev-vdW-DF2 its top was over 0.1 eV lower (about 14% of a typical barrier) in 24, and that much higher in 11. Only 10 of the lower ones were converged saddles that lead to the products, and those were at most 0.5 eV lower.", "As a test of the program alone, VASP made r²SCAN+rVV10 single points on the same structures for 1099 steps of smaller fragments without spin. Its barriers differed from our DFT code's by a mean 0.004 eV (0.6% of their mean size), and by at most 0.03."], "outcome": "The top is a saddle that was converged on DFT's forces, with a negative curvature along its mode. DFT relaxations from its two sides gave the structures before and after it. Those could stop at 0.05 eV/Å, so either may be a shelf and no true minimum.", "top_above_the_reactants_eV": {"rev-vdW-DF2": 1.11, "r²SCAN+rVV10": 1.18, "optB88-vdW": 1.21, "RPBE": 1.52, "range": "0.41 eV, 33% of their mean size (0.10 eV without RPBE)"}, "reaction_energy_eV": {"rev-vdW-DF2": 0.8, "r²SCAN+rVV10": 0.84, "optB88-vdW": 0.9, "RPBE": 1.12, "range": "0.32 eV, 35% of their mean size (0.10 eV without RPBE)", "signs": "agree"}, "rates": {"about": "By transition-state theory, at kT/h over the highest in free energy of the top and the two sides, with no tunnelling, diffusion or count of equivalent paths. Where two fragments meet, a constant is per site, and is to be multiplied by both coverages. The adsorbate's atoms vibrate harmonically on a rigid slab, with imaginary modes and those under 50 cm⁻¹ raised to that, which understates the entropy of what is loosely bound.", "°C": [200, 300, 400], "forward": {"rev-vdW-DF2_zero_point_change_to_the_top_eV": -0.2, "rev-vdW-DF2_prefactor_over_the_top_at_300_°C_per_s": "8.2e+11", "log10_rate_constant_per_s": {"rev-vdW-DF2": [2.2, 3.9, 5.1], "r²SCAN+rVV10": [1.5, 3.3, 4.7], "optB88-vdW": [1.2, 3.1, 4.4], "RPBE": [-2.1, 0.4, 2.1], "range": [4.3, 3.5, 3.0], "range_without_RPBE": [1.0, 0.8, 0.7]}}, "backward": {"rev-vdW-DF2_zero_point_change_to_the_top_eV": -0.05, "rev-vdW-DF2_prefactor_over_the_top_at_300_°C_per_s": "7.0e+12", "log10_rate_constant_per_s": {"rev-vdW-DF2": [10.0, 10.5, 10.9], "r²SCAN+rVV10": [9.7, 10.3, 10.7], "optB88-vdW": [10.0, 10.6, 11.0], "RPBE": [9.1, 9.8, 10.3], "range": [0.9, 0.8, 0.7], "range_without_RPBE": [0.3, 0.3, 0.3]}}}, "in_rev-vdW-DF2": {"apart": {"CH3C(N)NC(CH2)CH2*": "C to 1 Ni (×2); N to 1 Ni and 1 Si", "CH2C(CH2)NC(CH2)N*": "C to 1 Ni (×3); N to 1 Ni and 1 Si", "H*": "H to 2 Ni"}, "along_the_path": {"before": {"eV_against_the_top_on_the_structures_mesh": -0.94, "parting_C10–H12_Å": 1.1, "bonded": "C to 1 Ni (×2); N to 1 Ni; N to 1 Ni and 1 Si"}, "top": {"eV_against_the_top_on_the_structures_mesh": 0.0, "parting_C10–H12_Å": 1.77, "bonded": "C to 1 Ni (×2); N to 1 Ni; H to 1 Ni; N to 2 Ni and 1 Si"}, "after": {"eV_against_the_top_on_the_structures_mesh": -0.21, "parting_C10–H12_Å": 2.91, "bonded": "C to 1 Ni (×2); N to 1 Ni; H to 1 Ni and 1 Si; N to 2 Ni and 1 Si"}}, "at_the_top": {"bonds_to_the_slab_Å": {"C1–Ni(s)": [2.02], "C5–Ni(s)": [2.06], "N8–Ni(s)": [1.96], "H12–Ni(s)": [1.69], "N14–Si(s)": [1.75], "N14–Ni(s)": [1.91, 2.24]}, "own_bonds_Å": {"C1–C4": 1.45, "C4–C5": 1.47, "C4–N8": 1.35, "N8–C9": 1.42, "C9–C10": 1.39, "C9–N14": 1.38}, "bader_charge_e": -1.64, "bader_charges_e": {"C1": -0.16, "C4": 0.46, "C5": -0.18, "N8": -1.09, "C9": 0.76, "C10": -0.05, "N14": -1.48}, "work_function_eV": {"clean": 4.95, "with_it": 4.58}, "d_band_centre_of_the_bonded_atoms_when_clean_eV": -1.57, "largest_move_of_a_slab_atom_Å": 0.48, "wavenumbers_cm-1": "613i 93 150 186 229 295 304 325 348 380 441 498 539 607 620 629 645 677 699 748 835 855 875 923 946 995 1002 1011 1082 1203 1259 1341 1369 1401 1422 1476 2971 2976 3046 3063 3063 3164", "structure_Å": "C1 0.00 0.00 1.90; H2 -0.89 -0.16 2.52; H3 0.50 0.94 2.12; C4 0.89 -1.14 1.80; C5 2.34 -0.95 1.67; H6 2.68 0.05 1.96; H7 2.91 -1.75 2.18; N8 0.44 -2.41 1.70; C9 -0.94 -2.64 1.53; C10 -1.51 -3.80 2.03; H11 -2.59 -3.95 1.94; H12 -1.20 -4.92 0.70; H13 -0.97 -4.37 2.79; N14 -1.58 -1.85 0.60; Ni(s) -0.96 -0.10 0.12; Ni(s) 3.12 -0.97 -0.24; Ni(s) 1.48 -2.93 0.11; Ni(s) -1.60 -6.00 -0.53; Ni(s) -0.51 -2.22 -1.33; Si(s) -2.83 -1.97 -0.61"}}, "run_times": ["a search for a fragment's poses with the learned potential PET-MAD (86 atoms): 987 s on 16 vCPUs (Intel Xeon).", "a search for a step's saddles with the learned potential PET-MAD (86 atoms): 891 s on 16 vCPUs (AMD EPYC).", "rev-vdW-DF2 search for a saddle and its ends in our DFT code, with the learned potential PET-MAD choosing the steps, 2 runs (86 atoms): 447 to 522 s each on 16 vCPUs (AMD EPYC, Intel Xeon).", "rev-vdW-DF2 relaxation of a slab in our DFT code (72 atoms): 23 s on 16 vCPUs (AMD EPYC).", "rev-vdW-DF2 single point on a slab in our DFT code, with a search for lower electronic states, 3 runs (72 to 86 atoms): 21 to 290 s each on 16 vCPUs (AMD EPYC).", "r²SCAN+rVV10 single point on a slab in our DFT code, with a search for lower electronic states, 2 runs (72 to 86 atoms): 89 to 516 s each on 16 vCPUs (AMD EPYC, Intel Xeon).", "optB88-vdW single point on a slab in our DFT code, with a search for lower electronic states, 2 runs (72 to 86 atoms): 32 to 205 s each on 16 vCPUs (AMD EPYC, Intel Xeon).", "RPBE single point on a slab in our DFT code, with a search for lower electronic states, 2 runs (72 to 86 atoms): 26 to 186 s each on 16 vCPUs (AMD EPYC, Intel Xeon).", "searches for saddles and their ends with a learned potential, and not DFT (86 atoms): 20 s on one shared H100.", "rev-vdW-DF2 force constants of an adsorbate by finite differences in our DFT code, 3 runs (86 atoms): 280 to 594 s each on 16 vCPUs (AMD EPYC, Intel Xeon)."]}